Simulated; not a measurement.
{"formula": "C10H14Cl6N4Sn", "space_group": "P-1", "property": "spin–orbit splittings at the band edges", "method": {"name": "r²SCAN with spin–orbit coupling", "program": "dft", "known_error": "In our tests on 11 semiconductors with no atom heavier than tellurium, r²SCAN's split-off energies were typically 5% under the measured ones (in Carrier and Wei, arXiv:cond-mat/0403409), while its gaps are usually too narrow, and its spin splittings have had only one test against measurement (Sakano et al., arXiv:1205.3005)."}, "notes": ["The bands, and so the gap, were made self-consistent with spin–orbit coupling, with no atom moved.", "The crystal has an inversion, which with time reversal keeps every level twofold, so no band's spins are split.", "Coordinates of k are in the reciprocal axes of the conventional cell.", "The remaining notes are on the crystal's structure and ground state.", "In a crystal of molecules, the gap in r²SCAN+rVV10 was typically 35 to 45% narrower than by G₀W₀ in our tests."], "structure": {"cell": {"a": 7.003, "b": 8.198, "c": 8.203, "alpha": 90.01, "beta": 87.67, "gamma": 66.37}, "sites": [["Sn", "1a", 0, 0, 0], ["C", "2i", 0.1997, 0.5057, 0.5922], ["C", "2i", 0.2387, 0.4126, 0.7337], ["C", "2i", 0.3212, 0.4276, 0.4485], ["C", "2i", 0.482, 0.2554, 0.4596], ["C", "2i", 0.484, 0.8285, 0.3943], ["N", "2i", 0.2878, 0.5119, 0.3069], ["N", "2i", 0.3944, 0.2493, 0.739], ["H", "2i", 0.0772, 0.6386, 0.5921], ["H", "2i", 0.1497, 0.4645, 0.8467], ["H", "2i", 0.1816, 0.639, 0.2983], ["H", "2i", 0.3811, 0.4555, 0.2076], ["H", "2i", 0.3604, 0.958, 0.3771], ["H", "2i", 0.4179, 0.1833, 0.8464], ["H", "2i", 0.4186, 0.8083, 0.6462], ["Cl", "2i", 0.0457, 0.066, 0.7129], ["Cl", "2i", 0.2165, 0.1554, 0.0881], ["Cl", "2i", 0.3105, 0.7215, 0.9696]], "relaxed_in": "r²SCAN+rVV10", "starting_structure": "a measured one from the Crystallography Open Database"}, "values": {"r²SCAN_gap_without_the_coupling_eV": 2.73, "r²SCAN_gap_with_the_coupling_eV": 2.73, "valence_top_at": "zone-boundary point k = (0, 0.5, 0)", "conduction_bottom_at": "Γ", "valence_spin_splitting_meV": 0, "valence_spin_splitting_coefficient_α_eV_Å": 0, "conduction_spin_splitting_meV": 0, "conduction_spin_splitting_coefficient_α_eV_Å": 0}, "ground_state": {"method": "r²SCAN+rVV10", "program": "dft", "energy_above_hull_meV_per_atom": 147, "magnetic_order": "none"}, "notes_on_the_results": {"notes": ["Without the coupling, neither edge is a threefold level that lies clear of the other bands, so no split-off energy is given.", "The remaining notes are on the crystal's structure and ground state.", "Its volume ends 5% smaller than in the measured structure from which it began. The calculation leaves out thermal and zero-point expansion."]}, "run_times": {"this_property": ["r²SCAN single point, 2 runs (35 atoms): 15 s (24 k-points) and 28 s (120 k-points) on 16 vCPUs (Intel Xeon).", "r²SCAN single point with band energies, 2 runs (35 atoms, 24 k-points): 20 s (bands at 29 k-points) and 29 s (bands at 105 k-points) on 16 vCPUs (Intel Xeon).", "r²SCAN+SOC single point with band energies (35 atoms, 24 k-points, with a search for the band edges over many further k-points): 26 s on 16 vCPUs (Intel Xeon).", "Together these used 31 vCPU-minutes."]}}